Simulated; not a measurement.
{"formula": "KTlCdCl6", "space_group": "P312", "property": "effective masses", "method": {"name": "r²SCAN+rVV10 without spin–orbit coupling or phonons, as the bare bands' conductivity masses, averaged over each edge's carriers at 300 K", "program": "The DFT code and BoltzTraP2 26.3.1", "known_error": "We have no test on bands as narrow as its holes', whose masses depend strongly on the functional, and whose real carriers often hop as small polarons, while in our tests the electrons' masses of 12 semiconductors were 8% off HSE06's."}, "notes": ["A carrier's mass is the harmonic mean over directions.", "The distance to the next band is the least at one k-point, among the states within 0.1 eV of the edge.", "Spin–orbit coupling on its heavy atoms can change the masses markedly.", "Coordinates of k are in the reciprocal axes of the conventional cell.", "The remaining notes are on the crystal's structure and ground state.", "The gap of a halide in r²SCAN+rVV10 is typically 25 to 35% too narrow, by our tests."], "caution": "Some of these results are doubtful; see the notes after them.", "structure": {"cell": {"a": 6.759, "c": 6.624}, "sites": [["K", "1a", 0, 0, 0], ["Tl", "1d", "1/3", "2/3", 0.5], ["Cd", "1f", "2/3", "1/3", 0.5], ["Cl", "6l", 0.0026, 0.3709, 0.273]], "relaxed_in": "r²SCAN+rVV10", "starting_structure": "a calculated one from the Alexandria database"}, "values": {"electron_mass_mₑ": 0.97, "electron_masses_by_direction_mₑ": {"in the ab plane": 1.0, "along c": 0.89}, "electron_density_of_states_mass_mₑ": 0.89, "effective_density_of_conduction_states_at_300_K_per_cm3": 2.1e+19, "conduction_bottom_at": "Γ", "distance_to_the_next_conduction_band_eV": 2.5, "hole_mass_mₑ": 8.0, "hole_masses_by_direction_mₑ": {"in the ab plane": 5.8, "along c": 31}, "hole_density_of_states_mass_mₑ": 20, "effective_density_of_valence_states_at_300_K_per_cm3": 2.3e+21, "valence_top_at": "near k = (0, 0, 0.38)", "distance_to_the_next_valence_band_eV": 0.0}, "ground_state": {"method": "r²SCAN+rVV10", "program": "dft", "energy_above_hull_meV_per_atom": 5, "magnetic_order": "none"}, "notes_on_the_results": {"notes": ["HSE06 puts the valence top near k = (0.67, −0.33, 0.01), so the holes' masses may differ from these."]}, "run_times": {"this_property": ["r²SCAN+rVV10 single point with band energies, 3 runs (9 atoms, 4×4×4 k-mesh): from 7 s (bands at 1 k-point) to 14 s (bands at 37 k-points) on 4 vCPUs, summing to 29 s.", "r²SCAN+rVV10 single point with band energies, 3 runs (9 atoms, 4×4×4 k-mesh): from 15 s (bands at 165 k-points) to 19 s (bands at 320 k-points) on 16 vCPUs, summing to 51 s.", "BoltzTraP2, band interpolation and Boltzmann transport (9 atoms, 8 bands, 181 irreducible k-points): 7 s on 4 vCPUs (AMD EPYC).", "Together these used 16 vCPU-minutes."]}}